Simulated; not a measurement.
{"formula": "KBa3RhO6", "space_group": "R-3c", "property": "band gap", "method": {"name": "HSE06, without phonons or spin–orbit coupling", "program": "dft", "known_error": "In our one test on a magnet of a 4d or 5d metal HSE06's gap was about 2 eV wider than the measured one, and in 44 magnetic insulators of 3d metals it missed by 0.7 eV on average."}, "notes": ["The least direct gap is taken within one spin.", "HSE06's band edges were sought on its k-mesh, at points where the ground state's bands lie at or near their edges, and where its own levels pointed to a narrower gap. So a place that symmetry doesn't fix is usually taken from those bands, and is only rough.", "Coordinates of k are in the reciprocal axes of the conventional cell.", "The remaining notes are on the crystal's structure and ground state.", "r²SCAN can choose the wrong magnetic order, or give one to a crystal that really has none."], "caution": "Some of these results are doubtful; see the notes after them.", "structure": {"cell": {"a": 10.055, "c": 12.673}, "sites": [["K", "6a", 0, 0, 0.25], ["Ba", "18e", 0.3613, 0, 0.25], ["Rh", "6b", 0, 0, 0], ["O", "36f", 0.019, 0.1726, 0.4097]], "relaxed_in": "r²SCAN", "starting_structure": "a guess, made by putting other elements into another crystal's structure, and relaxing or resizing it with learned potentials"}, "values": {"band_gap_eV": 1.32, "gap_type": "indirect, but nearly direct", "valence_top_at": "near k = (0.34, 0, 0.45)", "conduction_bottom_at": "Γ", "least_direct_gap_eV": 1.33, "least_direct_gap_at": "Γ"}, "ground_state": {"method": "r²SCAN", "program": "dft", "energy_above_hull_meV_per_atom": 0, "band_gap_eV": 0.07, "magnetic_order": "ferromagnetic", "kind_of_order_is_decided_in_this_method": false}, "notes_on_the_results": {"notes": ["Both edges belong to the minority spin.", "HSE06 can hold up moments and open a false gap in a compound of a 4d or 5d metal that is really a metal, as many ruthenates and molybdates are.", "The remaining notes are on the crystal's structure and ground state.", "The magnetic order is undecided, since the lowest states are too close to rank with confidence.", "A distortion to a lower symmetry strains the crystal by up to 0.3% and shifts atoms by up to 0.06 Å, which is averaged out in the structure that is given.", "The ground state leaves out spin–orbit coupling, which is strong on Rh, and can change or remove the moments, and with them the order and any gap."]}, "run_times": {"this_property": ["HSE06 single point with band energies (22 atoms, 16 k-points, bands at 3 k-points, spin-polarised): 88 s on 16 vCPUs (Intel Xeon)."]}}